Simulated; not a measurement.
{"formula": "Sr3MgPtO6", "space_group": "R-3c", "property": "elastic stiffness", "method": {"name": "r²SCAN, from the stresses under strains of about 1% with the atoms relaxed, at 0 K", "program": "dft", "known_error": "In our tests of r²SCAN on semiconductors and insulators without moments, the bulk modulus was typically 6% from the measured one (167 crystals), and the shear modulus 4%, mostly too high (57)."}, "notes": ["The constants are the independent ones, in Voigt's notation, with x along a and y in the plane of a and b.", "The first three moduli are a polycrystal's, as Hill's means of Reuss's and Voigt's bounds, and they give the sound speeds and the Debye temperature. The hydrostatic bulk modulus is a single crystal's, in the limit of zero pressure. The minimum conductivity is Cahill's estimate of what vibrations alone would carry in the same solid fully disordered, at high temperature, and isn't the crystal's.", "An elastically stable crystal can still have unstable vibrations.", "The values leave out spin–orbit coupling.", "The remaining notes are on the crystal's structure and ground state.", "In our tests on compounds of Rh, Ir, Pd, Pt or Au with oxygen or a halogen, the gap in r²SCAN was typically 30 to 50% narrower than HSE06's, which may itself be too wide."], "structure": {"cell": {"a": 9.637, "c": 11.114}, "sites": [["Sr", "18e", 0.3655, 0, 0.25], ["Mg", "6a", 0, 0, 0.25], ["Pt", "6b", 0, 0, 0], ["O", "36f", 0.0211, 0.1724, 0.3841]], "relaxed_in": "r²SCAN", "starting_structure": "a measured one from the Crystallography Open Database"}, "values": {"bulk_modulus_GPa": 119, "shear_modulus_GPa": 67.3, "young_modulus_GPa": 170, "poisson_ratio": 0.26, "elastically_stable": true, "elastic_constants_GPa": {"C11": 207, "C12": 78.0, "C13": 62.7, "C33": 254, "C44": 61.3, "C14": 7.6}, "density_g_per_cm3": 6.45, "hydrostatic_bulk_modulus_GPa": 119, "bulk_modulus_bounds_GPa": [119, 119], "shear_modulus_bounds_GPa": [66.2, 68.4], "universal_anisotropy_index": 0.18, "bulk_over_shear_modulus": 1.77, "young_moduli_along_x_y_z_GPa": [170, 170, 226], "linear_compressibilities_along_x_y_z_per_TPa": [2.96, 2.96, 2.48], "longitudinal_sound_speed_km_per_s": 5.69, "transverse_sound_speed_km_per_s": 3.23, "mean_sound_speed_km_per_s": 3.59, "debye_temperature_K": 449, "minimum_lattice_thermal_conductivity_W_per_m_K": 1.2}, "ground_state": {"method": "r²SCAN", "program": "dft", "energy_above_hull_meV_per_atom": 0, "magnetic_order": "none"}, "run_times": {"this_property": ["r²SCAN relaxation in a fixed cell for the elastic constants, 4 runs (22 atoms, 80 k-points): from 11 s (3 steps) to 77 s (4 steps) on 16 vCPUs, summing to 2.0 min.", "r²SCAN relaxation in a fixed cell for the elastic constants (22 atoms, 80 k-points, 1 step): 8 s on 4 vCPUs (AMD EPYC 9R45).", "Together these used 32 vCPU-minutes."]}}